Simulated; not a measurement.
{"formula": "Na2LiZnBr5", "space_group": "Cmc2_1", "property": "relaxed structure and formation energy", "method": {"name": "r²SCAN+rVV10", "program": "dft"}, "notes": ["The hull is built from a list of measured and predicted phases of these elements, in the same method. Most of those were relaxed by a learned potential and then loosely by DFT, which in a few left the potential's cell as it was.", "A label such as Na1 counts that element's sites, in the structure's order.", "The formation energy is relative to bcc Na, bcc Li, hcp Zn and solid Br₂.", "Our list of phases has no other structure of this formula, so none was compared.", "The gap of a halide in r²SCAN+rVV10 is typically 25 to 35% too narrow, by our tests."], "caution": "Some of these results are doubtful; see the notes after them.", "structure": {"cell": {"a": 3.928, "b": 18.466, "c": 12.531}, "sites": [["Na", "4a", 0, 0.1326, 0], ["Na", "4a", 0, 0.1364, 0.3551], ["Li", "4a", 0, 0.2171, 0.7127], ["Zn", "4a", 0, 0.438, 0.1047], ["Br", "4a", 0, 0.0409, 0.7135], ["Br", "4a", 0, 0.2988, 0.3471], ["Br", "4a", 0, 0.3534, 0.6818], ["Br", "4a", 0, 0.3138, 0.0461], ["Br", "4a", 0, 0.4959, 0.4441]], "relaxed_in": "r²SCAN+rVV10", "before_relaxation": {"source": "a calculated one from the Alexandria database", "space_group": "Cmc2_1", "cell": {"a": 4.003, "b": 20.913, "c": 12.606}, "sites": [["Na", "4a", 0, 0.132, 0], ["Na", "4a", 0, 0.1679, 0.3421], ["Li", "4a", 0, 0.205, 0.7082], ["Zn", "4a", 0, 0.445, 0.0916], ["Br", "4a", 0, 0.0469, 0.7067], ["Br", "4a", 0, 0.3061, 0.34], ["Br", "4a", 0, 0.3273, 0.672], ["Br", "4a", 0, 0.3348, 0.0238], ["Br", "4a", 0, 0.4759, 0.4571]]}}, "values": {"formation_energy_eV_per_atom": -1.487, "energy_above_hull_meV_per_atom": 37, "cohesive_energy_eV_per_atom": 2.93, "band_gap_eV": 3.88, "gap_is_direct": true, "least_direct_gap_eV": 3.88, "density_g_per_cm3": 3.78, "volume_Å3_per_atom": 25.25, "magnetic_order": "none", "dimensions_of_bonding": 3, "is_polar": true, "nearest_neighbours_Å": {"Zn–Br": 2.35, "Li–Br": 2.55, "Na–Br": 2.93}, "neighbours": {"Na1": "7 Br (4 at 3.02, 2 at 3.16 and 1 at 3.40 Å) [1 more Br at 3.97 Å]", "Na2": "8 Br at 2.93 to 3.73 Å", "Li": "6 Br (3 at 2.55 to 2.60 and 3 at 2.92 to 3.25 Å) [LiBr₆ octahedron, uneven bonds, angles 79 to 102°]", "Zn": "4 Br (1 at 2.35, 1 at 2.41 and 2 at 2.42 Å) [ZnBr₄ tetrahedron, angles 103 to 113°]", "Br1": "2 Zn at 2.42 Å (108° apart), 1 Li at 3.25 Å and 1 Na at 3.73 Å", "Br2": "2 Li at 2.60 Å (98° apart) and 3 Na (1 at 3.00 and 2 at 3.02 Å)", "Br3": "1 Li at 2.55 Å and 4 Na (2 at 2.93 and 2 at 3.02 Å)", "Br4": "1 Zn at 2.41 Å, 2 Li at 2.92 Å and 3 Na (2 at 3.23 and 1 at 3.40 Å)", "Br5": "1 Zn at 2.35 Å and 4 Na (2 at 3.16 and 2 at 3.44 Å)"}, "shortest_distances_of_other_pairs_Å": {"Li–Zn": 3.73, "Na–Li": 3.79, "Na–Na": 3.93, "Li–Li": 3.93, "Zn–Zn": 3.93, "Na–Zn": 3.94}, "lowest_mixture_of_other_formulas": [{"formula": "Na2ZnBr4", "space_group": "Pnma", "share_of_atoms": 0.778, "formation_energy_eV_per_atom": -1.464, "structure_is_from": "the Materials Project"}, {"formula": "LiBr", "space_group": "Fm-3m", "share_of_atoms": 0.222, "formation_energy_eV_per_atom": -1.736, "structure_is_from": "the Materials Project"}], "energy_above_that_mixture_meV_per_atom": 37}, "notes_on_the_results": {"notes": ["DFT reaches this structure both by itself and after a learned potential has taken the relaxation's first steps. No distortion of lower symmetry was looked for, except any that an order of spins or orbitals brings, so the crystal may be unstable against one.", "The crystal's relaxation moved far from the starting structure.", "Through its 7 Br, Na1 shares faces with 2 Na, edges with 4 Na and 3 Li, and corners with 4 Na, 2 Li and 3 Zn. Through its 8 Br, Na2 shares faces with 2 Na, edges with 4 Na, 3 Li and 2 Zn, and corners with 4 Na, 3 Li and 2 Zn. Through its 6 Br, Li shares edges with 6 Na, 2 Li and 2 Zn, and corners with 5 Na. Through its 4 Br, Zn shares edges with 2 Na and 2 Li, and corners with 5 Na and 2 Zn (Zn–Br–Zn 108°).", "No moments survive from a start with parallel spins.", "The band gap is direct, at Γ."], "on_the_method": {"known_error": "On compounds with a large volume per atom in our tests, it missed measured formation enthalpies by 0.06 eV per atom and volumes by 1.7% on average. Its competing phases and elements may have used any of our builds. Put on one zero, their energies agreed within 0.13 meV per atom in nine of ten, but about one magnetic run in fifty ended in another state."}}, "run_times": {"relaxation_and_ground_state": ["The learned potential PET-MAD, first guess at the structure, which DFT may not use (18 atoms): 16 s on 4 vCPUs (Intel Xeon).", "r²SCAN+rVV10 single point, 2 runs (18 atoms, 20 k-points, spin-polarised): 34 s each on 4 vCPUs (Intel Xeon).", "r²SCAN+rVV10 single point (18 atoms, 80 k-points): 12 s on 16 vCPUs (Intel Xeon).", "r²SCAN+rVV10 relaxation, 2 runs (18 atoms, 20 k-points): 16 s (2 steps) and 20 s (8 steps) on 16 vCPUs (Intel Xeon).", "r²SCAN+rVV10 relaxation (18 atoms, 10 k-points, 8 steps): 34 s on 4 vCPUs (Intel Xeon).", "r²SCAN+rVV10 single point with band energies (18 atoms, 20 k-points, bands at 48 k-points): 7 s on 16 vCPUs (AMD EPYC).", "r²SCAN+rVV10 single point with band energies (18 atoms, 20 k-points, bands at 4 k-points): 18 s on 4 vCPUs (Intel Xeon).", "Together these used 24 vCPU-minutes."]}}